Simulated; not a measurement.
{"material": "amorphous SiO₂/largely crystalline HfO₂ with an oxide layer of 75% Pb and 25% Sc", "family": "dipole layers between amorphous silica and largely crystalline hafnia", "design": {"dopant": "Sc", "codopant": "Pb", "share": 75}, "added_cations_1e14_per_cm2": {"Pb": 5.44, "Sc": 1.81}, "method": "Learned potentials made this structure. NEP89 quenched the two films, and PET-MAD relaxed them, and then, with every mass set to 25 u, melted the middle of the stack at 5000 K, held it at 3200 K for 4.5 ps, cooled it to 1400 K in 9 ps and then to 100 K, and relaxed it. r²SCAN at 500 eV (PAW, Γ point, dipole correction) then relaxed it for up to 12 steps, towards 0.12 eV/Å. Atoms tagged 0 stayed where the potentials put them, and those tagged 2 moved as one body. The undoped stacks' and crystalline oxides' values were calculated beforehand in the DFT code, with the same PAW files. A threshold shift is the vacuum step of a blank, which is the same stack with a layer of HfO₂, less this stack's.", "check_against_measurements": "This method missed its check: for six elements, differences between mean shifts were 0.32 V off, where 0.25 was allowed and predicting no change gives 0.44. That supports a large change's direction, and not its size. The other quantities are unchecked. No measured shift was compared for Pb. Measured with Sc alone, in other stacks: −0.05 V for a whole film of its oxide, with fixed charge taken out (Adachi et al., ECS Transactions 11(4), 157, 2007).", "limits": "There is no silicon channel, gate metal or fixed charge, and the layer was put at the interface by hand. The potentials have no explicit long-range electrostatics. PET-MAD's energies favour large dipoles more than r²SCAN's do, so it probably exaggerates differences between layers. The slab's free faces can set its gap. The melt's height is fixed by an assumed volume for each oxide, which the added thickness mostly repeats.", "note": "This is one small glass. Its step scatters from glass to glass by 0.6 to 1.2 V, depending on the layer, so only the mean of many is a prediction. A state's shares are as the DFT code divides it among the atoms, and another division would give other shares.", "zero_of_the_shifts": "The blank only adds HfO₂ to HfO₂, which should shift nothing, yet its vacuum step lies 0.26 ± 0.05 V from that of the stack with no layer, for an unknown cause. So the zero of these shifts is unsure by about that much, and those from the blank were mostly more negative than the measured ones.", "threshold_shift_of_all_cells_V": {"mean": -0.781, "standard_error": 0.069, "cells": 127, "mean_from_the_stack_with_no_layer": -0.507}, "r2SCAN": {"vacuum_step_hafnia_less_silica_eV": -0.58, "slab_gap_eV": 3.171, "highest_filled_state_shares": {"Si": 0.0, "O": 0.94, "Hf": 0.06, "Pb": 0.0, "Sc": 0.0}, "lowest_empty_state_shares": {"Si": 0.01, "O": 0.39, "Hf": 0.04, "Pb": 0.55, "Sc": 0.02}, "threshold_shift_V": -0.58, "largest_force_left_eV_per_angstrom": 0.119, "dopants": {"Pb": {"effective_coordination_number": 3.56, "oxygen_bond_angstrom": 2.381, "share_of_its_oxygens_on_Si": 0.28, "share_of_its_oxygens_on_Hf": 0.67}, "Sc": {"effective_coordination_number": 4.6, "oxygen_bond_angstrom": 2.048, "share_of_its_oxygens_on_Si": 0.5, "share_of_its_oxygens_on_Hf": 0.38}}, "Si_O_Si_bridges": 45, "oxygens_on_one_Si": 6, "O_O_bonds": 0}, "structure_from_the_learned_potentials": {"cell_angstrom": [10.5, 10.5, 30.0], "elements": "Si Si O O Si O Si O Si Si O O O O O O Si O O Si O O Si O O O O O Si O O O O Si O O Si Si O O Si O Si Si O O Si Si O O O O O O Si O O O O O O O Si O O Si O Si Si O O Si O O O O O O Hf O Hf O O O Hf O O O O O O O Hf O O Hf O O O Hf O Hf Hf Hf Hf O Hf O Hf Hf O Hf O O O O O Hf O O Hf Hf O O Hf Hf O O O O O O O O O Hf Hf O O O Hf O Hf Hf Pb Sc O Pb O O O Pb Sc O O O O Pb Pb Pb O", "tags": "01010000111000011101111001001111111001100001110001010110001110011110111022211112211121111122122211112122122121122121211221212111121112221121111211111111111111111", "positions_angstrom": [[4.026, 0.804, 6.306], [7.848, 3.605, 12.001], [7.85, 9.579, 5.46], [7.605, 6.601, 10.486], [6.425, 9.243, 6.218], [7.815, 1.216, 8.674], [9.622, 6.257, 6.136], [5.628, 2.714, 8.954], [4.629, 7.707, 10.919], [2.718, 2.726, 10.954], [1.007, 5.681, 11.854], [0.784, 2.546, 5.615], [5.471, 4.987, 5.667], [0.204, 5.222, 5.435], [9.85, 6.064, 7.754], [5.41, 7.64, 9.501], [6.887, 2.044, 9.717], [1.873, 9.837, 9.593], [6.724, 6.075, 7.728], [6.462, 6.398, 9.304], [10.317, 4.445, 9.874], [3.73, 2.35, 12.132], [0.209, 4.295, 11.426], [9.876, 7.841, 5.788], [8.093, 5.905, 5.626], [5.664, 7.305, 12.104], [2.8, 4.302, 5.555], [1.184, 4.244, 7.628], [7.127, 6.506, 12.102], [6.223, 1.132, 10.887], [3.432, 3.964, 10.222], [2.341, 1.779, 9.711], [7.353, 2.356, 12.921], [4.706, 4.022, 9.224], [5.671, 5.113, 9.866], [3.598, 0.368, 7.84], [8.024, 10.09, 8.584], [1.893, 6.606, 10.807], [7.894, 7.034, 13.381], [4.524, 2.376, 6.15], [1.084, 0.961, 5.919], [5.212, 10.276, 5.834], [9.383, 9.387, 6.03], [8.788, 9.933, 11.57], [9.42, 3.99, 12.338], [1.897, 10.403, 12.351], [1.238, 4.073, 6.016], [2.177, 0.593, 8.628], [4.113, 4.438, 7.807], [4.703, 3.14, 14.635], [6.049, 7.687, 5.819], [3.884, 9.122, 11.136], [2.629, 0.649, 5.438], [8.242, 9.496, 10.074], [6.567, 0.968, 12.471], [6.734, 9.429, 7.82], [9.28, 9.691, 7.635], [1.032, 0.646, 7.506], [7.755, 3.21, 10.437], [1.294, 3.112, 11.678], [1.514, 6.319, 9.28], [10.432, 10.447, 5.337], [4.257, 4.004, 6.25], [7.468, 10.143, 12.59], [6.93, 4.878, 12.359], [2.278, 9.477, 11.114], [9.511, 0.871, 11.452], [0.467, 5.274, 8.648], [4.115, 1.975, 13.687], [9.704, 8.897, 12.356], [1.433, 8.068, 11.292], [6.55, 6.152, 6.133], [5.609, 9.78, 23.851], [8.075, 8.361, 22.508], [3.06, 9.904, 23.964], [7.053, 6.693, 20.45], [1.643, 1.092, 18.087], [0.305, 1.202, 21.894], [5.501, 1.365, 19.903], [0.082, 9.931, 24.007], [9.911, 1.357, 23.654], [8.059, 2.974, 16.524], [0.264, 8.205, 21.893], [0.594, 9.532, 14.826], [9.678, 4.694, 23.521], [8.642, 9.836, 16.587], [5.391, 8.372, 21.695], [4.748, 6.227, 19.307], [9.151, 0.961, 19.053], [0.355, 4.807, 21.826], [3.171, 6.561, 23.892], [8.099, 4.509, 22.337], [8.157, 2.806, 18.439], [0.675, 3.02, 23.801], [8.544, 6.387, 23.982], [6.831, 9.965, 22.281], [7.409, 4.814, 18.536], [5.269, 0.807, 13.428], [5.526, 4.926, 21.832], [8.047, 6.741, 18.655], [5.639, 1.305, 22.045], [0.527, 1.435, 19.622], [4.314, 8.243, 23.402], [2.004, 3.016, 22.275], [0.395, 8.108, 19.726], [2.827, 8.27, 21.988], [1.716, 9.967, 22.358], [1.649, 6.616, 20.265], [4.366, 1.057, 23.655], [7.812, 10.064, 18.391], [4.981, 4.425, 17.439], [9.736, 8.036, 23.559], [0.484, 6.447, 23.863], [9.019, 8.594, 19.279], [2.904, 4.808, 22.048], [4.416, 2.986, 19.678], [5.892, 1.747, 24.663], [5.699, 4.512, 19.779], [8.53, 7.134, 16.687], [8.762, 2.967, 24.363], [7.04, 6.335, 22.465], [0.838, 4.781, 19.652], [8.15, 0.877, 22.933], [1.67, 2.981, 20.291], [4.434, 4.944, 23.556], [3.794, 6.109, 17.401], [2.041, 5.052, 18.109], [1.324, 9.938, 20.186], [0.174, 6.956, 15.089], [3.59, 3.021, 23.726], [10.073, 3.328, 18.925], [4.272, 10.221, 19.388], [6.611, 1.205, 18.186], [5.663, 6.773, 23.839], [2.844, 1.152, 22.134], [1.798, 6.471, 22.294], [10.088, 8.508, 16.316], [0.937, 8.624, 17.802], [6.122, 4.3, 24.343], [6.969, 2.846, 20.168], [5.165, 8.228, 19.633], [4.926, 6.8, 15.848], [2.724, 9.858, 18.08], [6.951, 2.814, 23.423], [3.813, 6.05, 13.982], [0.592, 7.95, 13.397], [6.585, 8.324, 18.232], [3.393, 2.925, 16.698], [6.76, 10.086, 20.286], [3.478, 6.544, 10.992], [9.955, 6.225, 19.074], [0.502, 5.003, 16.104], [2.628, 9.842, 14.545], [2.687, 5.198, 15.734], [2.608, 7.974, 13.794], [2.806, 1.385, 14.398], [3.411, 9.985, 16.311], [6.615, 4.331, 15.646], [0.165, 1.178, 13.293], [6.843, 8.107, 15.185], [3.543, 7.992, 18.312]]}, "structure_after_r2SCAN": {"cell_angstrom": [10.5, 10.5, 30.0], "elements": "Si Si O O Si O Si O Si Si O O O O O O Si O O Si O O Si O O O O O Si O O O O Si O O Si Si O O Si O Si Si O O Si Si O O O O O O Si O O O O O O O Si O O Si O Si Si O O Si O O O O O O Hf O Hf O O O Hf O O O O O O O Hf O O Hf O O O Hf O Hf Hf Hf Hf O Hf O Hf Hf O Hf O O O O O Hf O O Hf Hf O O Hf Hf O O O O O O O O O Hf Hf O O O Hf O Hf Hf Pb Sc O Pb O O O Pb Sc O O O O Pb Pb Pb O", "tags": "01010000111000011101111001001111111001100001110001010110001110011110111022211112211121111122122211112122122121122121211221212111121112221121111211111111111111111", "positions_angstrom": [[4.026, 0.804, 6.306], [7.859, 3.576, 11.996], [7.85, 9.579, 5.46], [7.638, 6.558, 10.47], [6.425, 9.243, 6.218], [7.815, 1.216, 8.674], [9.622, 6.257, 6.136], [5.628, 2.714, 8.954], [4.665, 7.684, 10.923], [2.716, 2.687, 10.95], [1.031, 5.659, 11.823], [0.784, 2.546, 5.615], [5.471, 4.987, 5.667], [0.204, 5.222, 5.435], [9.85, 6.064, 7.754], [5.447, 7.636, 9.507], [6.885, 2.036, 9.715], [1.911, 9.83, 9.581], [6.724, 6.075, 7.728], [6.48, 6.384, 9.304], [10.322, 4.434, 9.867], [3.707, 2.216, 12.102], [0.221, 4.267, 11.415], [9.876, 7.841, 5.788], [8.093, 5.905, 5.626], [5.697, 7.266, 12.104], [2.8, 4.302, 5.555], [1.184, 4.244, 7.628], [7.162, 6.469, 12.083], [6.251, 1.103, 10.878], [3.454, 3.931, 10.248], [2.299, 1.802, 9.677], [7.381, 2.316, 12.907], [4.708, 4.019, 9.226], [5.674, 5.108, 9.862], [3.598, 0.368, 7.84], [8.024, 10.09, 8.584], [1.944, 6.568, 10.773], [7.97, 6.988, 13.334], [4.524, 2.376, 6.15], [1.084, 0.961, 5.919], [5.212, 10.276, 5.834], [9.383, 9.387, 6.03], [8.823, 9.862, 11.53], [9.431, 3.974, 12.327], [1.896, 10.325, 12.336], [1.238, 4.073, 6.016], [2.177, 0.593, 8.628], [4.113, 4.438, 7.807], [4.669, 3.001, 14.585], [6.049, 7.687, 5.819], [3.906, 9.089, 11.139], [2.629, 0.649, 5.438], [8.215, 9.47, 10.052], [6.615, 0.914, 12.457], [6.734, 9.429, 7.82], [9.28, 9.691, 7.635], [1.032, 0.646, 7.506], [7.769, 3.19, 10.432], [1.307, 3.097, 11.685], [1.554, 6.281, 9.252], [10.432, 10.447, 5.337], [4.257, 4.004, 6.25], [7.535, 10.106, 12.573], [6.934, 4.844, 12.347], [2.3, 9.429, 11.09], [9.583, 0.783, 11.437], [0.467, 5.274, 8.648], [4.115, 1.82, 13.645], [9.716, 8.748, 12.209], [1.459, 8.024, 11.21], [6.55, 6.152, 6.133], [5.559, 9.418, 23.635], [8.025, 7.998, 22.292], [3.009, 9.541, 23.748], [6.994, 6.338, 20.238], [1.509, 0.732, 17.868], [0.246, 0.842, 21.676], [5.426, 1.02, 19.702], [0.032, 9.569, 23.791], [9.861, 0.995, 23.438], [7.972, 2.641, 16.307], [0.209, 7.842, 21.679], [0.54, 9.301, 14.695], [9.628, 4.332, 23.305], [8.509, 9.482, 16.363], [5.344, 8.021, 21.49], [4.642, 5.914, 19.178], [9.061, 0.612, 18.825], [0.299, 4.452, 21.613], [3.12, 6.199, 23.676], [8.049, 4.147, 22.121], [8.068, 2.453, 18.215], [0.624, 2.658, 23.585], [8.494, 6.024, 23.766], [6.78, 9.603, 22.065], [7.313, 4.474, 18.29], [5.306, 0.707, 13.381], [5.475, 4.562, 21.62], [7.97, 6.396, 18.452], [5.588, 0.942, 21.829], [0.429, 1.09, 19.418], [4.264, 7.881, 23.186], [1.954, 2.654, 22.059], [0.306, 7.743, 19.528], [2.777, 7.908, 21.772], [1.665, 9.604, 22.142], [1.566, 6.251, 20.052], [4.316, 0.695, 23.439], [7.727, 9.72, 18.192], [4.871, 4.135, 17.343], [9.686, 7.674, 23.343], [0.434, 6.084, 23.647], [8.939, 8.255, 19.071], [2.854, 4.446, 21.832], [4.321, 2.625, 19.502], [5.841, 1.385, 24.447], [5.597, 4.167, 19.544], [8.472, 6.805, 16.5], [8.711, 2.604, 24.147], [6.99, 5.973, 22.249], [0.728, 4.418, 19.463], [8.1, 0.514, 22.717], [1.579, 2.626, 20.076], [4.383, 4.582, 23.34], [3.669, 5.797, 17.273], [1.924, 4.69, 17.909], [1.26, 9.579, 19.975], [0.143, 6.684, 14.914], [3.54, 2.659, 23.51], [9.973, 2.973, 18.723], [4.182, 9.888, 19.222], [6.523, 0.854, 17.974], [5.612, 6.411, 23.623], [2.794, 0.79, 21.918], [1.747, 6.108, 22.078], [10.015, 8.203, 16.127], [0.856, 8.273, 17.608], [6.072, 3.937, 24.127], [6.879, 2.514, 19.939], [5.084, 7.903, 19.444], [4.801, 6.517, 15.764], [2.628, 9.526, 17.934], [6.901, 2.452, 23.207], [3.774, 5.791, 13.87], [0.551, 7.734, 13.256], [6.49, 7.975, 18.017], [3.264, 2.621, 16.622], [6.683, 9.731, 20.067], [3.522, 6.513, 10.951], [9.856, 5.876, 18.91], [0.405, 4.703, 15.903], [2.585, 9.613, 14.438], [2.582, 4.926, 15.558], [2.571, 7.773, 13.664], [2.833, 1.189, 14.374], [3.379, 9.675, 16.192], [6.575, 4.132, 15.557], [0.165, 1.037, 13.323], [6.731, 7.9, 15.15], [3.423, 7.661, 18.177]]}, "run_times": ["melt and quench of 2 cells with the learned potential PET-MAD, 64 runs (161 atoms): 2,574 to 8,389 s each on 4 vCPUs (AMD EPYC, Intel Xeon).", "r²SCAN relaxation, 128 runs (161 atoms): 114 to 1,259 s each on 16 vCPUs (AMD EPYC, Intel Xeon).", "HSE06 single point, 4 runs (161 atoms): 429 to 962 s each on 16 vCPUs (AMD EPYC, Intel Xeon)."]}